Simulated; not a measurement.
{"formula": "Sr2CoGe2O7", "space_group": "P-42_1m", "property": "magnetic ordering temperature, exchange couplings and magnons", "method": {"name": "r²SCAN+U (U = 2.3 eV on Co) fit to collinear orders' energies, with a classical Monte Carlo", "program": "The DFT code and UppASD 6.0.2", "known_error": "On oxides and fluorides with a U it was mostly too low, and came within a quarter of the measured ordering temperature for 7 of 9 in our first test but only 1 of 11 in a second, where it gave 0.1 to 2 times the measured one, and it was far too high for a ferromagnetic iodide."}, "notes": ["The couplings are from the energies of collinear orders, with the relaxed crystal held. 13 runs were made, in cells of up to 48 atoms. The k-meshes have 12 to 27 points.", "The magnons are from linear spin-wave theory without anisotropy.", "The Curie–Weiss temperature is much rougher than an ordering temperature, and can have the wrong sign where couplings compete.", "A coupling's neighbours are the number of such pairs that an atom of its first site has, on average.", "With the same couplings, quantum spins S would have mean-field and Curie–Weiss temperatures (S + 1)/S times as large as these classical ones.", "With a U the couplings and magnons may still be too strong. Classical spins order too low, which can hide that in the temperature.", "The remaining notes are on the crystal's structure and ground state.", "In our tests on oxides, the gap in r²SCAN with a U missed measured ones by 0.5 eV on average, and was about as often too wide as too narrow.", "r²SCAN+U can choose the wrong magnetic order, or give one to a crystal that really has none."], "caution": "Some of these results are doubtful; see the notes after them.", "values": {"neel_temperature_K": 5.8, "mean_field_temperature_K": 11, "curie_weiss_temperature_K": -11, "model_keeps_the_order": true, "magnon_bandwidth_meV": 1.9, "fastest_magnon_speed_km_per_s": 1.1, "slowest_magnon_speed_km_per_s": 0.18, "mean_spins_with_what_they_induce_μB": {"Co": 3.0}, "chief_couplings": [{"pair": "Co–Co", "distance_Å": 5.33, "neighbours": 2, "spins": "parallel", "J_meV": 0.02}, {"pair": "Co–Co", "distance_Å": 5.79, "neighbours": 4, "spins": "opposed", "J_meV": -0.7}, {"pair": "Co–Co", "distance_Å": 8.18, "neighbours": 4, "spins": "parallel", "J_meV": -0.01}]}, "measured": ["Measured: Néel temperature 6.5 K."], "structure": {"cell": {"a": 8.182, "c": 5.328}, "sites": [["Sr", "4e", 0.1653, 0.6653, 0.4933], ["Co", "2a", 0, 0, 0], ["Ge", "4e", 0.3574, 0.8574, 0.0496], ["O", "2c", 0, 0.5, 0.8179], ["O", "4e", 0.3615, 0.8615, 0.7264], ["O", "8f", 0.0815, 0.1798, 0.7909]], "relaxed_in": "r²SCAN+U (U = 2.3 eV on Co)", "starting_structure": "a measured one from the Crystallography Open Database"}, "ground_state": {"method": "r²SCAN+U", "program": "dft", "energy_above_hull_meV_per_atom": 0, "magnetic_order": "antiferromagnetic"}, "notes_on_the_results": {"notes": ["They are fitted to E = −Σ J e·e over pairs of unit vectors, so a positive J favours parallel spins. There are 4 couplings, out to 8.2 Å, which take in those of longer bonds. Of the couplings, 1 is too small to tell from none, and taken as none. The fit misses the energies by 0.01 meV per spin, where those energies span 2.8 meV per spin.", "All of one atom's couplings add up to: Co +2.80 meV. In such a sum each counts as positive where it favours this order. In the model, parallel spins lie 2.8 meV per spin above this order, with the structure held.", "In the model this order is stable against every small turn, so no spiral, canting or other order lies lower.", "Its layers or chains are hardly coupled, or their couplings cancel, and a lone layer or chain of such spins never quite orders. So the Monte Carlo's figure is only an estimate: the temperature at which the order spreads across the finite sample that was simulated, or across one of its layers. Whether and where the real crystal orders would depend on its anisotropy and on quantum fluctuations, which are left out.", "The remaining notes are on the crystal's structure and ground state.", "One compound that might be among its lowest competing phases, Co₂₉Ge₁₃O₅₆ (from the Materials Project, space group R3, with 98 atoms in its primitive cell), went uncalculated, so the energy above the hull may be too low."]}, "run_times": {"this_property": ["r²SCAN+U single point, 3 runs (spin-polarised): from 55 s (24 atoms, 24 k-points) to 5.0 min (48 atoms, 12 k-points) on 4 vCPUs (Intel Xeon), summing to 6.9 min.", "r²SCAN+U single point, 10 runs (48 atoms, spin-polarised): from 29 s (3×3×3 k-mesh) to 70 s (12 k-points) on 16 vCPUs, summing to 8.0 min.", "UppASD, classical Heisenberg Monte Carlo temperature scan with the model's ground state and spin waves (2 spins and 10 couplings per cell, supercells of some thousands of spins): 27 s on 16 vCPUs (AMD EPYC).", "Together these used 2.7 vCPU-hours."]}}